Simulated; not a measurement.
{"title": "SiH₄(g) → SiH₃* + H*, at two bonded surface atoms (bare Al and bare Sb) on AlSb(110)", "sort": "dissociative adsorption", "process": "epitaxy on AlSb from the vapour, or its doping, pretreatment or contamination", "equation": "SiH₄(g) → SiH₃* + H*", "surface": "AlSb(110): unreconstructed, and the face of cleavage rather than the usual one of growth. It is clean. The site is two bonded surface atoms (Al and Sb), which are bare. In the equation, * marks a group on the surface.", "molecules": ["silane"], "series": [{"series": "dissociative adsorption, as the crystal changes (reaction: SiH₄(g) → SiH₃* + H*; face: (110); cover of the other sites: none; site: two bonded surface atoms)", "what_changes": "the crystal", "here": "AlSb, at two bonded surface atoms (bare Al and bare Sb)"}, {"series": "dissociative adsorption, as the reaction changes (crystal: AlSb; face: (110); cover of the other sites: none; at two bonded surface atoms (bare Al and bare Sb))", "what_changes": "the reaction", "here": "SiH₄(g) → SiH₃* + H*"}], "method": {"slab": "The slab has 5 atomic layers, and was built at the bulk's r²SCAN+rVV10 lattice constants. Its lowest layer is held, as is the underside's ending of H. The top's reconstruction and cover were chosen, and weren't tested against others. For this record DFT relaxed all but the 24 held atoms of the slab's 72 (Al₃₀Sb₃₀H₁₂), in a periodic cell of 13.06 by 12.32 Å at 90° (1.61 nm²) that is 25 Å high.", "dft": "Plane-wave PAW DFT in our DFT code, with a cutoff of 510 eV (around which the plane waves fade out), a 2×2 mesh of k-points shifted from Γ by 0.5 and 0.5 of a step, Gaussian smearing of 0.02 eV and a dipole correction. Each gas is one molecule in a box, at the same cutoff. Structures were converged on r²SCAN+rVV10's own forces, to 0.03 eV/Å unless a doubt says otherwise, by our optimiser, in which a learned potential only chooses the next point. Each energy is then a single point with a search for lower electronic states, magnetic ones included. The values in HSE06-D3(BJ), rev-vdW-DF2, RPBE and ωB97M-V are such single points on r²SCAN+rVV10's structures, and not those methods' own minima or saddles. RPBE has no dispersion term, so can put a state that dispersion binds, as it does a large adsorbed molecule, far too high.", "search": "Paths were searched with the potential PET-MAD (PET-MAD-S 1.6, learned from r²SCAN without spin), with D3(BJ) added. From 2 choices of reacting atoms it relaxed 117 poses with the bonds half made, tried to climb from 21 of them to saddles, and drove the bonds from 10 other starts, and found 27 paths, repeats included. The choices were of these sorts: SiH₃ goes to the Al atom and H to the Sb atom; SiH₃ goes to the Sb atom and H to the Al atom. 3 of the lowest paths were then tried in DFT. The record gives one that runs downhill from the gas if there is one, and otherwise the lowest, preferring those without side reactions. Each saddle has a negative curvature in DFT, and was followed down on both sides. A lower path, or another reaction altogether, may exist. Any barrier between the gas and the path's start wasn't searched for in DFT.", "zero_point_terms": "They are harmonic, from the vibrations of 11 atoms at and around the reacting bonds, with all the others held. Each is for r²SCAN+rVV10's own states, and needn't suit a method whose value is between others.", "warnings": "The optimiser's points go through the program's interface for dynamics, which can warn of a trajectory's energy whenever the search jumps to an unrelated structure. A real change of electronic state at a given structure shows against its single point, and is then listed as a doubt."}, "known_errors": ["This sort of step missed our check against measurements. Against 3 measured activation energies of hydrides' and HCl's sticking on Si(001) and Ge(001), with zero-point terms added and the lowest of our mechanisms for each, r²SCAN+rVV10 was off by 0.33 eV on average (98% of their mean size), and too low in each. On the same structures the error was 0.26 eV (77%) in HSE06-D3(BJ), 0.21 eV (62%) in rev-vdW-DF2, 0.19 eV (57%) in RPBE. An apparent activation energy of sticking is only a rough measure of the saddle's energy from the gas.", "In 94 random steps of this kind, a second search with two to four times the tries found a path more than 0.1 eV lower, or one with no barrier, in 6, where barriers averaged 1.0 eV. Six slower ones hadn't ended, and neither search can find a mechanism that wasn't among its routes.", "On our structures, mostly of non-metals, VASP's single points repeated 133 of r²SCAN+rVV10's barriers to 0.008 eV on average (1% of their mean size), and 159 reaction energies to 0.012 eV (1%). A finer k-mesh moved such values by under 0.01 eV on average (under 1%), and by 0.17 eV at most.", "Energies are electronic ones, extrapolated to no smearing, with no zero-point, thermal or entropy terms and no spin–orbit coupling. They hold for this slab and coverage, and the slab's size wasn't varied for this case."], "reacting_bonds": {"site_and_mechanism": "SiH₃ goes to the Sb atom and H to the Al atom", "bonds_to_form": ["Si73–Sb4", "H74–Al8"], "bonds_to_break": ["Si73–H74"]}, "outcome": "One saddle was found on the path.", "values": [{"quantity": "barrier", "definition": "The energy of the saddle less that of the path's start.", "eV": {"r²SCAN+rVV10": 1.07, "HSE06-D3(BJ)": 1.09, "rev-vdW-DF2": 1.05, "RPBE": 1.03, "ωB97M-V": 1.28}, "agreement": "The slab's 4 methods with dispersion span 0.23 eV, or 21% of r²SCAN+rVV10's value.", "zero_point_term_to_add_eV": {"r²SCAN+rVV10": -0.03}}, {"quantity": "saddle's energy from the gas", "definition": "The energy of the saddle less that of the reactants apart. It's negative where the saddle lies below the gas's level.", "eV": {"r²SCAN+rVV10": 0.67, "HSE06-D3(BJ)": 0.57, "rev-vdW-DF2": 0.71, "RPBE": 1.07, "ωB97M-V": 0.84}, "agreement": "The slab's 4 methods with dispersion agree on the sign, and span 0.27 eV, or 40% of r²SCAN+rVV10's value. RPBE, without dispersion, has the same sign as r²SCAN+rVV10.", "zero_point_term_to_add_eV": {"r²SCAN+rVV10": 0.01}}, {"quantity": "reverse barrier", "definition": "The energy of the saddle less that of the path's end.", "eV": {"r²SCAN+rVV10": 1.27, "HSE06-D3(BJ)": 1.35, "rev-vdW-DF2": 1.22, "RPBE": 1.13, "ωB97M-V": 1.52}, "agreement": "The slab's 4 methods with dispersion span 0.30 eV, or 24% of r²SCAN+rVV10's value.", "zero_point_term_to_add_eV": {"r²SCAN+rVV10": 0.01}}, {"quantity": "largest rise", "definition": "Each method's own largest rise from one state to a later one, between the reactants and the products, among the states that it calculated. In r²SCAN+rVV10 it's from the path's start to the saddle.", "eV": {"r²SCAN+rVV10": 1.07, "HSE06-D3(BJ)": 1.09, "rev-vdW-DF2": 1.05, "RPBE": 1.07, "ωB97M-V": 1.28}, "agreement": "The slab's 4 methods with dispersion span 0.23 eV, or 21% of r²SCAN+rVV10's value.", "zero_point_term_to_add_eV": {"r²SCAN+rVV10": -0.03}}, {"quantity": "adsorption energy", "definition": "The energy of the path's start less that of the reactants apart. It's negative where the gas binds, before it reacts. Only places near the reacting sites were searched.", "eV": {"r²SCAN+rVV10": -0.39, "HSE06-D3(BJ)": -0.52, "rev-vdW-DF2": -0.34, "RPBE": 0.04, "ωB97M-V": -0.44}, "agreement": "The slab's 4 methods with dispersion agree on the sign, and span 0.18 eV, or 46% of r²SCAN+rVV10's value. RPBE, without dispersion, has the opposite sign to r²SCAN+rVV10.", "zero_point_term_to_add_eV": {"r²SCAN+rVV10": 0.04}}, {"quantity": "reaction energy", "definition": "The energy of the path's end less that of the reactants apart. It's negative where the step releases energy. The product is the minimum in which this path ends, and may not be the lowest.", "eV": {"r²SCAN+rVV10": -0.6, "HSE06-D3(BJ)": -0.78, "rev-vdW-DF2": -0.51, "RPBE": -0.06, "ωB97M-V": -0.68}, "agreement": "The slab's 4 methods with dispersion agree on the sign, and span 0.27 eV, or 45% of r²SCAN+rVV10's value. RPBE, without dispersion, has the same sign as r²SCAN+rVV10.", "zero_point_term_to_add_eV": {"r²SCAN+rVV10": 0.01}}], "rate_constants": {"about": "log₁₀ of rates in s⁻¹ over one saddle at one site, by harmonic transition-state theory. Each takes its method's energies, and r²SCAN+rVV10's quantum vibrations of the atoms that the zero-point terms cover, with those under 50 cm⁻¹ raised to that. The spread is that of the methods with dispersion. It isn't the whole error, since tunnelling, other paths, anharmonic motion and the other atoms' entropy are left out. None is given where a barrier is too low for the theory, or from a molecule that the method binds by under 3kT. They haven't been checked against measurements, and aren't rates of growth or etching.", "tables": [{"of": "From the gas over the saddle. It's for a free site and an ideal gas at 1 Torr, and holds while adsorbed molecules mostly desorb again. None is given where they would mostly fill the site.", "rates": [{"celsius": 400, "log10_per_second": {"r²SCAN+rVV10": -2.4, "HSE06-D3(BJ)": -1.7, "rev-vdW-DF2": -2.7, "RPBE": -5.5, "ωB97M-V": -3.7}, "spread_in_decades": 2.0}, {"celsius": 550, "log10_per_second": {"r²SCAN+rVV10": -1.4, "HSE06-D3(BJ)": -0.8, "rev-vdW-DF2": -1.6, "RPBE": -3.9, "ωB97M-V": -2.4}, "spread_in_decades": 1.6}, {"celsius": 700, "log10_per_second": {"r²SCAN+rVV10": -0.7, "HSE06-D3(BJ)": -0.1, "rev-vdW-DF2": -0.9, "RPBE": -2.7, "ωB97M-V": -1.5}, "spread_in_decades": 1.4}]}, {"of": "From the path's start over the saddle. The molecule can desorb instead, so this doesn't rank gases by how readily they react.", "rates": [{"celsius": 400, "log10_per_second": {"r²SCAN+rVV10": 4.2, "HSE06-D3(BJ)": 4.0, "rev-vdW-DF2": 4.3, "RPBE": null, "ωB97M-V": 2.6}, "spread_in_decades": 1.7}, {"celsius": 550, "log10_per_second": {"r²SCAN+rVV10": 5.6, "HSE06-D3(BJ)": 5.5, "rev-vdW-DF2": 5.7, "RPBE": null, "ωB97M-V": 4.3}, "spread_in_decades": 1.4}, {"celsius": 700, "log10_per_second": {"r²SCAN+rVV10": 6.6, "HSE06-D3(BJ)": 6.5, "rev-vdW-DF2": 6.7, "RPBE": null, "ωB97M-V": 5.5}, "spread_in_decades": 1.2}]}, {"of": "Backwards from the path's end over the saddle.", "rates": [{"celsius": 400, "log10_per_second": {"r²SCAN+rVV10": 2.9, "HSE06-D3(BJ)": 2.3, "rev-vdW-DF2": 3.3, "RPBE": 4.0, "ωB97M-V": 1.1}, "spread_in_decades": 2.2}, {"celsius": 550, "log10_per_second": {"r²SCAN+rVV10": 4.6, "HSE06-D3(BJ)": 4.1, "rev-vdW-DF2": 4.9, "RPBE": 5.5, "ωB97M-V": 3.1}, "spread_in_decades": 1.8}, {"celsius": 700, "log10_per_second": {"r²SCAN+rVV10": 5.8, "HSE06-D3(BJ)": 5.4, "rev-vdW-DF2": 6.1, "RPBE": 6.6, "ωB97M-V": 4.6}, "spread_in_decades": 1.5}]}]}, "states": {"about": "All of these are r²SCAN+rVV10's, unless a key names another method. An atom's number is its place in the cell, and a bonded neighbour is any atom within about 1.3 times the sum of the covalent radii, which at a saddle can be a mere contact. Energies count from the surface before the step, with any arriving gas far away. An imaginary wavenumber is from DFT's curvature along a direction that the optimiser's model gave, so its size is a lower limit. Stiff vibrations are the harmonic ones above 1300 cm⁻¹, of the atoms around the reacting bonds alone. A slab's gap and edges are those of the whole thin slab at its k-points, surface states and underside included, so they aren't the material's own. Those points omit Γ, so they can overstate even the slab's gap, and serve only to compare states. Where a molecule has no bound empty level, its LUMO is a state of its box. The dipole is the whole cell's, and is positive where its positive end is on top.", "in_order": [{"state": "the surface before the step", "is": "a minimum", "bonded_neighbours_Å": {"Sb4": "Al7 2.64, Al8 2.64, Al16 2.68", "Al8": "Sb20 2.63, Sb5 2.64, Sb4 2.64"}, "bader_charges_e": {"Sb4": -1.59, "Al8": 1.65}, "gap_eV": {"r²SCAN+rVV10": 1.44, "HSE06-D3(BJ)": 1.76}, "band_edges_from_the_vacuum_eV": {"r²SCAN+rVV10": {"highest_filled": -5.35, "lowest_empty": -3.91}, "HSE06-D3(BJ)": {"highest_filled": -5.51, "lowest_empty": -3.74}}, "dipole_e_Å": 0.14}, {"state": "the arriving gas", "is": "a molecule of SiH₄", "lengths_Å": {"Si73–H74": 1.48}, "stiff_vibrations_per_cm": [2237, 2242, 2243, 2244], "bonded_neighbours_Å": {"Si73": "H76 1.48, H75 1.48, H74 1.48, H77 1.48", "H74": "Si73 1.48"}, "bader_charges_e": {"Si73": 2.77, "H74": -0.69}, "homo_lumo_gap_eV": {"r²SCAN+rVV10": 8.81, "HSE06-D3(BJ)": 9.0}}, {"state": "the path's start", "is": "a minimum", "energy_eV": -0.39, "lengths_Å": {"Si73–Sb4": 3.93, "H74–Al8": 1.97, "Si73–H74": 1.52}, "stiff_vibrations_per_cm": [2027, 2247, 2266, 2279], "bonded_neighbours_Å": {"Sb4": "Al7 2.64, Al8 2.66, Al16 2.68", "Al8": "H74 1.97, Sb20 2.64, Sb5 2.66, Sb4 2.66", "Si73": "H75 1.47, H76 1.48, H77 1.48, H74 1.52", "H74": "Si73 1.52, Al8 1.97"}, "bader_charges_e": {"Sb4": -1.6, "Al8": 1.75, "Si73": 2.75, "H74": -0.78, "sum over the atoms from the gas": -0.07}, "gap_eV": {"r²SCAN+rVV10": 1.48, "HSE06-D3(BJ)": 1.81}, "dipole_e_Å": 0.4}, {"state": "the saddle", "is": "a saddle", "energy_eV": 0.67, "lengths_Å": {"Si73–Sb4": 2.76, "H74–Al8": 1.63, "Si73–H74": 1.87}, "angles_deg": {"H74–Si73–Sb4": 88, "Si73–H74–Al8": 114}, "imaginary_wavenumber_per_cm": 123, "stiff_vibrations_per_cm": [1778, 2094, 2191, 2226], "bonded_neighbours_Å": {"Sb4": "Al7 2.67, Al16 2.72, Al8 2.77, Si73 2.76", "Al8": "H74 1.63, Sb20 2.65, Sb5 2.67, Sb4 2.77, Si73 2.94", "Si73": "H76 1.48, H77 1.48, H75 1.50, H74 1.87, Sb4 2.76, Al8 2.94", "H74": "Al8 1.63, Si73 1.87"}, "bader_charges_e": {"Sb4": -1.46, "Al8": 1.86, "Si73": 2.4, "H74": -0.77, "sum over the atoms from the gas": -0.42}, "gap_eV": {"r²SCAN+rVV10": 1.46, "HSE06-D3(BJ)": 1.79}, "dipole_e_Å": 0.13}, {"state": "the path's end", "is": "a minimum", "energy_eV": -0.6, "lengths_Å": {"Si73–Sb4": 2.56, "H74–Al8": 1.59, "Si73–H74": 4.83}, "stiff_vibrations_per_cm": [1887, 2180, 2192, 2228], "bonded_neighbours_Å": {"Sb4": "Si73 2.56, Al7 2.66, Al16 2.69, Al8 2.76", "Al8": "H74 1.59, Sb5 2.67, Sb20 2.68, Sb4 2.76", "Si73": "H77 1.48, H76 1.49, H75 1.49, Sb4 2.56", "H74": "Al8 1.59"}, "bader_charges_e": {"Sb4": -1.36, "Al8": 1.97, "Si73": 2.17, "H74": -0.73, "sum over the atoms from the gas": -0.62}, "gap_eV": {"r²SCAN+rVV10": 1.51, "HSE06-D3(BJ)": 1.84}, "dipole_e_Å": 0.17}]}, "structures": {"about": "Positions in Å of the reacting groups and the atoms that hold them, with the vacuum along +z. The slab is periodic in its plane, so two bonded atoms may be printed a cell apart. The minima and saddles are r²SCAN+rVV10's.", "the path's start": "Sb4 2.18 4.34 16.36; Sb5 6.53 4.34 16.37; Al7 0.00 5.61 15.59; Al8 4.36 5.72 15.71; Al16 2.18 3.04 14.02; Sb20 4.36 7.63 13.89; Si73 3.88 7.11 18.55; H74 4.39 7.10 17.12; H75 2.43 7.35 18.51; H76 4.22 5.80 19.15; H77 4.62 8.22 19.19", "the saddle": "Sb4 2.12 4.26 16.30; Sb5 6.49 4.28 16.38; Al7 -0.09 5.59 15.59; Al8 4.36 5.81 15.87; Al16 2.24 3.00 13.90; Sb20 4.33 7.60 13.92; Si73 2.64 6.16 18.23; H74 4.14 6.69 17.23; H75 1.38 5.62 18.84; H76 3.70 5.81 19.21; H77 2.34 7.60 18.02", "the path's end": "Sb4 2.22 4.62 15.97; Sb5 6.51 4.31 16.40; Al7 -0.19 5.67 15.58; Al8 4.55 6.10 16.18; Al16 2.19 2.98 13.85; Sb20 4.37 7.59 13.96; Si73 2.00 2.79 17.73; H74 4.35 7.00 17.48; H75 0.77 2.00 17.47; H76 3.18 1.90 17.61; H77 1.95 3.35 19.10"}, "run_times": ["relaxations with the learned potential PET-MAD and D3(BJ) (72 atoms): 22 s on 8 vCPUs (AMD EPYC).", "search for the step's paths with the learned potential PET-MAD and D3(BJ) (77 atoms): 1,526 s on 16 vCPUs (AMD EPYC).", "r²SCAN+rVV10 relaxation in our DFT code, with the learned potential PET-MAD choosing the steps, 2 runs (72 to 77 atoms): 37 to 62 s each on 16 vCPUs (AMD EPYC).", "r²SCAN+rVV10 single point in our DFT code, with a search for lower electronic states, 5 runs (72 to 77 atoms): 125 to 218 s each on 16 vCPUs (AMD EPYC, AMD EPYC 9755, Intel Xeon).", "r²SCAN+rVV10 relaxation of a molecule in our DFT code, with the learned potential PET-MAD choosing the steps (5 atoms): 19 s on 8 vCPUs (AMD EPYC).", "r²SCAN+rVV10 single point of a molecule in our DFT code, with a search for lower electronic states (5 atoms): 20 s on 8 vCPUs (AMD EPYC).", "r²SCAN+rVV10 search for saddles and their ends in our DFT code, with the learned potential PET-MAD choosing the steps (77 atoms): 1,477 s on 16 vCPUs (AMD EPYC).", "rev-vdW-DF2 single point of a molecule in our DFT code, with a search for lower electronic states (5 atoms): 10 s on 8 vCPUs (AMD EPYC).", "RPBE single point of a molecule in our DFT code, with a search for lower electronic states (5 atoms): 6 s on 8 vCPUs (AMD EPYC).", "HSE06-D3(BJ) single point of a molecule in our DFT code, with a search for lower electronic states (5 atoms): 15 s on 8 vCPUs (AMD EPYC).", "ωB97M-V single point of a molecule in our DFT code, with a search for lower electronic states (5 atoms): 37 s on 8 vCPUs (AMD EPYC).", "rev-vdW-DF2 single point in our DFT code, with a search for lower electronic states (72 atoms): 172 s on 16 vCPUs (Intel Xeon).", "RPBE single point in our DFT code, with a search for lower electronic states (72 atoms): 97 s on 16 vCPUs (Intel Xeon).", "HSE06-D3(BJ) single point in our DFT code, with a search for lower electronic states (72 atoms): 22 s on one H100.", "ωB97M-V single point in our DFT code, with a search for lower electronic states (72 atoms): 57 s on one H100.", "rev-vdW-DF2 single points on 3 structures in our DFT code, with a search for lower electronic states (77 atoms): 487 s on 16 vCPUs (Intel Xeon).", "RPBE single points on 3 structures in our DFT code, with a search for lower electronic states (77 atoms): 237 s on 16 vCPUs (Intel Xeon).", "HSE06-D3(BJ) single points on 3 structures in our DFT code, with a search for lower electronic states (77 atoms): 57 s on one H100.", "ωB97M-V single points on 3 structures in our DFT code, with a search for lower electronic states (77 atoms): 208 s on one H100.", "r²SCAN+rVV10 force constants by finite differences in our DFT code, 4 runs (72 to 77 atoms): 450 to 1,550 s each on 16 vCPUs (AMD EPYC, Intel Xeon).", "r²SCAN+rVV10 force constants by finite differences in our DFT code (5 atoms): 48 s on 8 vCPUs (AMD EPYC)."]}